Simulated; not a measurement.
{"formula": "Cs2NiP2", "space_group": "Cmcm", "property": "spin–orbit splittings at the band edges", "method": {"name": "r²SCAN with spin–orbit coupling", "program": "dft", "known_error": "In our tests on 11 semiconductors with no atom heavier than tellurium, r²SCAN's split-off energies were typically 5% under the measured ones (in Carrier and Wei, arXiv:cond-mat/0403409), while its gaps are usually too narrow, and its spin splittings have had only one test against measurement (Sakano et al., arXiv:1205.3005)."}, "notes": ["The bands, and so the gap, were made self-consistent with spin–orbit coupling, with no atom moved.", "The crystal has an inversion, which with time reversal keeps every level twofold, so no band's spins are split.", "Coordinates of k are in the reciprocal axes of the conventional cell."], "caution": "The crystal's structure or ground state is in some doubt; see the notes after the results.", "structure": {"cell": {"a": 6.905, "b": 14.37, "c": 5.87}, "sites": [["Cs", "4c", 0, 0.2131, 0.25], ["Cs", "4c", 0, 0.5914, 0.25], ["Ni", "4a", 0, 0, 0], ["P", "8g", 0.1573, 0.9105, 0.25]], "relaxed_in": "r²SCAN+rVV10", "starting_structure": "a calculated one, made by putting other elements into a structure from the Materials Project or the Crystallography Open Database and relaxing it with the learned potential PET-OMat"}, "values": {"r²SCAN_gap_without_the_coupling_eV": 0.66, "r²SCAN_gap_with_the_coupling_eV": 0.66, "valence_top_at": "Γ", "conduction_bottom_at": "near k = (0.61, 0, 0.3)", "valence_spin_splitting_meV": 0, "valence_spin_splitting_coefficient_α_eV_Å": 0, "conduction_spin_splitting_meV": 0, "conduction_spin_splitting_coefficient_α_eV_Å": 0}, "ground_state": {"method": "r²SCAN+rVV10", "program": "dft", "energy_above_hull_meV_per_atom": 0, "magnetic_order": "none"}, "notes_on_the_results": {"notes": ["Without the coupling, neither edge is a threefold level that lies clear of the other bands, so no split-off energy is given.", "The remaining notes are on the crystal's structure and ground state.", "At its size, the gap in r²SCAN+rVV10 is typically 20 to 40% too narrow, by our tests, and can be under half the real one."]}, "run_times": {"this_property": ["r²SCAN single point, 2 runs (10 atoms): 7 s (36 k-points) and 18 s (128 k-points) on 4 vCPUs (Intel Xeon).", "r²SCAN single point with band energies (10 atoms, 96 k-points, bands at 97 k-points): 10 s on 16 vCPUs (Intel Xeon).", "r²SCAN single point with band energies (10 atoms, 96 k-points, bands at 14 k-points): 14 s on 4 vCPUs (Intel Xeon).", "r²SCAN+SOC single point with band energies (10 atoms, 48 k-points, with a search for the band edges over many further k-points): 17 s on 16 vCPUs (Intel Xeon).", "Together these used 9.8 vCPU-minutes."]}}